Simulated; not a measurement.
{"formula": "ZnMoN2", "space_group": "P6_3/mmc", "property": "band gap under pressure", "method": {"name": "r²SCAN, from cells of slightly less and more volume with the shape and atoms relaxed, at 0 K", "program": "dft", "known_error": "In our tests of r²SCAN on nine mostly stiff crystals without moments, the gap's dE/d ln V was on average 1.0 eV from the measured one and its dE/dP 7 meV per GPa, though a soft crystal's error per GPa can be many times that."}, "caution": "The crystal's structure or ground state is in some doubt; see the notes after the results.", "values": {"gap_slope_with_pressure_meV_per_GPa": 11.5, "gap_slope_with_log_volume_eV": -3.16, "least_direct_gap_slope_with_log_volume_eV": -3.24, "hydrostatic_bulk_modulus_GPa": 275}, "structure": {"cell": {"a": 2.905, "c": 10.694}, "sites": [["Zn", "2a", 0, 0, 0], ["Mo", "2c", "1/3", "2/3", 0.25], ["N", "4f", "1/3", "2/3", 0.6294]], "relaxed_in": "r²SCAN", "starting_structure": "a calculated one from the Open Quantum Materials Database"}, "ground_state": {"method": "r²SCAN", "program": "dft", "energy_above_hull_meV_per_atom": 22, "band_gap_eV": 0.48, "magnetic_order": "none"}, "notes_on_the_results": {"notes": ["With 2% less and more volume (steps of 0.02 in ln V), and the shape and atoms relaxed, the pressure changes by +5.75 and −5.26 GPa, which is a bulk modulus of 275 GPa. Each 1% of volume changes a by 0.31% and c by 0.39%.", "The r²SCAN gap changes by +63 meV when squeezed and by −64 meV when stretched, so dE/d ln V is −3.16 eV and dE/dP is 11.5 meV per GPa.", "The least direct gap changes by +64 meV when squeezed and by −66 meV when stretched, so its dE/d ln V is −3.24 eV and its dE/dP is 11.8 meV per GPa.", "The remaining notes are on the crystal's structure and ground state.", "Another structure of this formula, one from the Materials Project in space group P6_3mc, lies 15 meV per atom below the crystal.", "In r²SCAN, a gap as narrow as this crystal's is often half the real one, or less."]}, "run_times": {"this_property": ["r²SCAN relaxation in a fixed cell, 5 runs (8 atoms, 676 k-points): from 7 s (1 step) to 14 s (3 steps) on 4 vCPUs (AMD EPYC), summing to 51 s.", "r²SCAN single point with band energies, 3 runs (8 atoms, 363 k-points, bands at 48 k-points): 7 to 8 s each on 4 vCPUs (AMD EPYC), summing to 22 s.", "Together these used 4.9 vCPU-minutes."]}}